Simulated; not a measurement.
{"formula": "La2Pd4GaAs3", "space_group": "P-4m2", "property": "orbital make-up of the electronic states", "method": {"name": "r²SCAN, with Löwdin's projections of the states", "program": "our DFT code", "known_error": "In our tests on 61 crystals, our DFT code and VASP agreed within 0.05 eV on a centre and 1 point on a share nine times in ten, but another choice of orbitals often changes a share by 10 to 60% of itself, and typically moves a centre by 0.1 eV, or by 0.3 for an early metal's d and 0.7 for a metal's p."}, "notes": ["Our DFT code projects the states on free atoms' orbitals, made orthogonal by Löwdin's method, and our own script averages over energy, so counts and shares are approximate.", "A shell's centre is the mean energy of the middle 80% of its filled states, over all its element's atoms, and its marks are the means around their 10% and 90% points. Its count includes its share of the bonds, so a formally empty shell has one too.", "Energies are from the Fermi level, and states are counted down to −12 eV, or −17 for La 5d, Ga 4s, Ga 4p, As 4s and As 4p. A shell may have gaps between its marks, so its centre is a mean and needn't be a level. Weight in a distant band can pull a mark far out, and the centre too.", "Densities of states are of both spins, and are converged to about 5%, except beside narrow peaks and in dips. Those at the Fermi level are averaged over about 0.1 eV, so beside a steep edge they take in its tail.", "The rest of the states lies in shells that aren't named, such as most elements' outer s, or in no orbital, as between the atoms. Most metals' empty p shells aren't projected on, so their neighbours' counts and shares take in part of that weight.", "The d shell of La is wide enough to take in part of the neighbours' states, so its weight in the filled states and at the Fermi level can be too high.", "The f shell of La is empty in the free atom, so its count is mixed in from other states, and its weight in the filled states and at the Fermi level depends much on the projection."], "values": {"filled_shells": {"La 5d": {"electrons_per_atom": 2.1, "centre_eV": -2.64, "lower_mark_eV": null, "upper_mark_eV": -0.4}, "La 4f": {"electrons_per_atom": 0.2, "centre_eV": -1.9, "lower_mark_eV": -5.0, "upper_mark_eV": -0.2}, "Pd 4d": {"electrons_per_atom": 9.2, "centre_eV": -3.52, "lower_mark_eV": -5.2, "upper_mark_eV": -1.6}, "Ga 4s": {"electrons_per_atom": 1.3, "centre_eV": -6.43, "lower_mark_eV": -8.1, "upper_mark_eV": -1.3}, "Ga 4p": {"electrons_per_atom": 2.0, "centre_eV": -3.09, "lower_mark_eV": null, "upper_mark_eV": -0.5}, "As 4s": {"electrons_per_atom": 1.6, "centre_eV": -11.6, "lower_mark_eV": -12.2, "upper_mark_eV": -6.1}, "As 4p": {"electrons_per_atom": 3.6, "centre_eV": -3.76, "lower_mark_eV": -5.7, "upper_mark_eV": -0.7}}, "states_at_the_fermi_level_per_eV_per_atom": 0.42, "mean_states_per_eV_per_atom_in_ranges_from_the_fermi_level": {"−1.5 to 0 eV": 0.58, "−0.3 to 0 eV": 0.42, "0 to 0.3 eV": 0.42, "0 to 1.5 eV": 0.33}, "shares_at_the_fermi_level_percent": {"As 4p": 28, "Pd 4d": 27, "La 5d": 21, "Ga 4p": 8, "La 4f": 5, "Ga 4s": 3, "As 4s": 3, "the rest": 6}, "states_at_the_fermi_level_per_eV_per_atom_of_its_element": {"La 5d": 0.43, "La 4f": 0.11, "Pd 4d": 0.28, "Ga 4s": 0.12, "Ga 4p": 0.34, "As 4s": 0.037, "As 4p": 0.39}}, "structure": {"cell": {"a": 4.355, "c": 10.289}, "sites": [["La", "2g", 0, 0.5, 0.2447], ["Pd", "1a", 0, 0, 0], ["Pd", "1b", 0.5, 0.5, 0], ["Pd", "2g", 0, 0.5, 0.6254], ["Ga", "1c", 0.5, 0.5, 0.5], ["As", "1d", 0, 0, 0.5], ["As", "2g", 0, 0.5, 0.8658]], "relaxed_in": "r²SCAN", "starting_structure": "a calculated one from the Alexandria database"}, "ground_state": {"method": "r²SCAN", "program": "our DFT code", "energy_above_hull_meV_per_atom": 59, "magnetic_order": "none"}, "notes_on_the_results": {"notes": ["Part of La 5d lies far down, among the s bands, which pull its lower mark down to −8.0 eV, so that isn't given as a value.", "Part of Ga 4p lies far down, among the s bands, which pull its lower mark down to −8.0 eV, so that isn't given as a value.", "Within 1.5 eV of the Fermi level the density of states, per eV and atom and averaged over about 0.1 eV, is highest (0.78) at −0.55 eV. Within 1.5 eV of the Fermi level it is lowest (0.18) at +1.20 eV."]}, "run_times": {"this_property": ["Our DFT code, r²SCAN single point with density of states (10 atoms, 256 k-points, 1,575-point k-mesh for the density of states): 36 s on 16 vCPUs (AMD EPYC)."]}}